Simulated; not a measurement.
{"film": "amorphous Al₃O₃N", "guest": "Os", "method": "Plane-wave PAW DFT in our DFT code, at Γ, in fixed periodic cells with one added atom of the guest. Many starts were proposed by a learned potential, and r²SCAN found every structure here, with a cutoff of 330 eV, coarse grids and a held total spin. Energies are single points at those structures, with a free spin and the program's search for lower electronic states, in r²SCAN, r²SCAN+rVV10 and PBEsol at 570 eV, and in HSE06 and DD-PBE0 at 510 eV. (The cutoffs are smooth, and the program's warnings quote their upper ends, 10% higher.) Another method may prefer another site, spin or path than r²SCAN's. DD-PBE0 is PBE0 with 1/ε∞ of exact exchange, here 0.31. A full shell with a wide gap was tested for a magnetic state only in r²SCAN. There is no spin–orbit coupling, and no thermal or zero-point term. A cell's highest filled and lowest empty Kohn–Sham levels are given where they lie at the guest, shifted for its images, which can put them outside the gap.", "cells": "The film is modelled by 6 periodic cells, with no surface, which were chosen from 12 for a low energy and a wide gap. First the learned potential PET-MAD-S 1.6 quenched them from the melt at a median rate of about 60 K/ps, with springs to keep hot anions from pairing. r²SCAN, in an earlier build of our DFT code, then aged each by keeping whichever of over 100 local disturbances lowered it, and r²SCAN+rVV10 relaxed it to zero stress. This record uses 2 of them.", "check_against_measurements": "We found no measured energy of solution or charge level to check these against. Ten ions' bonds in silica, two silicate glasses and As₂Se₃ were a mean of 3.7% from those in X-ray absorption, and mostly too long, which missed our mark of 3%. The measured ions have compensating charges nearby, which these lack, and six are in a glass of another composition.", "known_errors": "Cells scatter by a median 0.14 eV, and in 10 trials another seed's first search moved the stablest energy by a mean of 0.15 eV (each about 6% of a typical one), and at worst by 0.65 eV. In cells four times as large, 9 energies at charge +1 moved by a mean of 0.02 eV (about 1%), 16 at +2 by 0.10 eV (2%), and 10 at higher charges by 0.25 eV (5%), and at worst by 0.53 eV. About a tenth of charged sites have a potential that is centred away from the guest, and can be further off. VASP's r²SCAN, at the same structures, differed from 21 energies of solution by a mean of 0.04 eV (1.5%). A search twice as hard found a site over 0.1 eV lower for 16 of 81 charges, and ended that much higher for 3. Real films have rarer and deeper sites, and other defects, than a few small cells do, and their density may differ.", "film_alone": {"atoms_in_a_cell": {"Al": 48, "N": 16, "O": 48}, "density_g_per_cm3": 3.19, "r²SCAN_permittivity_at_Γ_as_a_median_of_three_cells": {"static": 8.93, "optical": 3.19}, "gap_at_Γ_eV": {"r²SCAN": 3.8, "r²SCAN+rVV10": 3.74, "PBEsol": 3.14, "HSE06": 4.7, "DD-PBE0": 5.99}}, "definitions": "An energy of solution is that of moving one atom from its own crystal (hcp Os, relaxed in each semilocal method on a dense mesh), or from the vacuum, to the lowest site found in a cell. Any electrons go to or from the middle of that method's gap. A real contact sets another Fermi level, and each eV higher adds the charge × 1 eV, so a negative energy needn't mean that the metal dissolves. A charge is the whole cell's, and needn't be the guest's oxidation state. Its images are corrected by Kumagai and Oba's scheme. Charges from −1 to +4 were tried. A learned potential relaxed over 100 starts in a cell, in its voids and its bonds, and at each charge r²SCAN relaxed the lowest few and some others. In cell 2 r²SCAN also started from low sites found there for Ga. The guest replaces no atom, so a slow reaction with the film could end lower. A charge has values only if r²SCAN leaves no loose electron, hole or spin in the film in at least half of the cells, though the film's own bonds may take up or give a pair of electrons. A level under 0 or over the gap lies in a band. Two of the film's atoms count as bonded up to 0.33 Å over their covalent radii's sum, unless both are Si, Ge, B or P and they share two or more N, O or C neighbours. A bond is listed as broken or made only if their distance also changes by over 0.5 Å, and a metal's contacts with metals, Si or Ge aren't listed.", "stablest_charge_at_mid-gap": {"r²SCAN": "+1", "r²SCAN+rVV10": "+1", "PBEsol": "+1", "HSE06": "+2", "DD-PBE0": "+2"}, "its_mean_energy_of_solution_eV": {"from_its_crystal": {"r²SCAN": 5.02, "r²SCAN+rVV10": 4.96, "PBEsol": 4.86}, "from_the_free_atom": {"r²SCAN": -3.06, "r²SCAN+rVV10": -3.6, "PBEsol": -4.6, "HSE06": -2.94, "DD-PBE0": -3.03}}, "references'_moments_μB": {"the_free_atom": 4.0}, "mean_charge_levels_over_the_valence_edge_eV": {"r²SCAN": {"+4/+3": 0.46, "+3/+2": 1.15, "+2/+1": 1.71, "+1/0": 2.29, "0/−1": 2.76}, "r²SCAN+rVV10": {"+4/+3": 0.46, "+3/+2": 1.17, "+2/+1": 1.7, "+1/0": 2.3, "0/−1": 2.75}, "PBEsol": {"+4/+3": 0.62, "+3/+2": 0.96, "+2/+1": 1.36, "+1/0": 2.12, "0/−1": 2.54}, "HSE06": {"+4/+3": 1.09, "+3/+2": 1.79, "+2/+1": 2.44, "+1/0": 2.97, "0/−1": 3.59}, "DD-PBE0": {"+4/+3": 1.7, "+3/+2": 2.5, "+2/+1": 3.21, "+1/0": 3.69, "0/−1": 4.37}}, "methods_agree_on": {"the_stablest_charge": false, "the_sign_from_its_crystal": true, "the_sign_from_the_free_atom": true}, "by_charge": {"−1": {"mean_from_its_crystal_eV": {"r²SCAN": 6.27, "r²SCAN+rVV10": 6.26, "PBEsol": 6.38}, "mean_from_the_free_atom_eV": {"r²SCAN": -1.81, "r²SCAN+rVV10": -2.3, "PBEsol": -3.08, "HSE06": -1.0, "DD-PBE0": -0.75}, "r²SCAN_lowest_sites": {"cell 1": {"from_its_crystal_eV": 6.29, "charge_correction_in_that_eV": 0.22, "film's_bonds_changed": {"broken": {"Al–N": 2, "Al–O": 3}, "made": {"Al–O": 2, "Al–N": 1}}, "neighbours_Å": "N 2.02, O 2.15, Al 2.41, Al 2.48", "guest's_Bader_charge_e": -1.0, "cell's_moment_μB": 1.0, "guest's_Hirshfeld_moment_μB": 0.82, "highest_filled_level": {"over_the_film's_valence_edge_eV": 2.51, "share_on_the_guest": 0.64}, "lowest_empty_level": {"over_the_film's_valence_edge_eV": 3.97, "share_on_the_guest": 0.66}, "atoms_within_3.6_Å_of_the_guest_xyz": "N -0.69 1.70 -0.84; O 0.84 -1.98 0.12; Al -0.48 -0.95 -2.16; Al 2.43 0.26 0.40; Al 0.91 2.50 -0.52; Al -0.81 -2.59 0.11; Al -2.04 2.08 0.26; Al 2.00 -2.06 -1.20; O -0.39 -0.02 3.09; N -1.68 -2.24 -1.63; Al -0.99 1.64 -2.65; N 1.20 -1.36 -2.76; N 2.70 1.97 -0.29; N 2.35 0.84 2.24; O 3.22 -0.93 -0.67; N -1.66 -2.38 1.81; O -1.65 2.28 1.96; O 0.88 3.19 1.13"}, "cell 2": {"from_its_crystal_eV": 6.25, "charge_correction_in_that_eV": 0.19, "film's_bonds_changed": {"broken": {"Al–N": 1}, "made": {"Al–O": 1}}, "neighbours_Å": "O 2.10, N 2.16, Al 2.41, Al 2.53, Al 2.58", "guest's_Bader_charge_e": -1.06, "cell's_moment_μB": 1.0, "guest's_Hirshfeld_moment_μB": 0.81, "highest_filled_level": {"over_the_film's_valence_edge_eV": 2.14, "share_on_the_guest": 0.65}, "lowest_empty_level": {"over_the_film's_valence_edge_eV": 3.52, "share_on_the_guest": 0.67}, "atoms_within_3.6_Å_of_the_guest_xyz": "O -2.00 0.35 0.53; N 1.52 -1.02 -1.14; Al 1.43 -0.69 1.82; Al 0.13 -2.31 -1.02; Al -1.20 -0.10 2.28; Al -2.36 -1.20 -0.45; Al 1.69 0.43 -2.27; N 0.58 1.84 -2.14; O -1.45 -1.93 -1.95; O 1.77 2.66 0.08; O 0.35 -0.36 3.27; O -0.70 2.97 1.67; O -0.63 -3.42 0.27; Al -0.89 2.85 -1.84"}}}, "0": {"mean_from_its_crystal_eV": {"r²SCAN": 5.41, "r²SCAN+rVV10": 5.39, "PBEsol": 5.41}, "mean_from_the_free_atom_eV": {"r²SCAN": -2.68, "r²SCAN+rVV10": -3.18, "PBEsol": -4.05, "HSE06": -2.23, "DD-PBE0": -2.12}, "r²SCAN_lowest_sites": {"cell 1": {"from_its_crystal_eV": 5.34, "film's_bonds_changed": {"broken": {"Al–N": 2, "Al–O": 2}, "made": {"Al–O": 2, "Al–N": 1}}, "neighbours_Å": "N 1.96, O 2.05, Al 2.43, Al 3.11", "guest's_Bader_charge_e": -0.33, "cell's_moment_μB": 2.0, "guest's_Hirshfeld_moment_μB": 1.55, "highest_filled_level": {"over_the_film's_valence_edge_eV": 1.57, "share_on_the_guest": 0.75}, "lowest_empty_level": {"over_the_film's_valence_edge_eV": 3.06, "share_on_the_guest": 0.67}, "atoms_within_3.6_Å_of_the_guest_xyz": "N -0.63 1.65 -0.84; O 0.78 -1.89 0.14; Al -0.47 -0.97 -2.18; Al 0.99 2.48 -0.56; Al -0.83 -2.67 0.10; Al -2.01 2.03 0.25; Al 1.99 -2.04 -1.16; O -0.37 -0.05 3.07; Al 3.05 0.34 0.51; N -1.63 -2.27 -1.63; Al -0.93 1.63 -2.68; N 1.23 -1.35 -2.75; O -1.63 2.25 1.95; N 2.42 0.81 2.24; N -1.62 -2.39 1.80; N 2.77 1.97 -0.27; O 0.87 3.15 1.10; O 3.26 -0.96 -0.65; O 1.03 1.55 -3.06"}, "cell 2": {"from_its_crystal_eV": 5.48, "film's_bonds_changed": {"broken": {"Al–N": 3, "Al–O": 5}, "made": {"Al–N": 1, "Al–O": 4}}, "neighbours_Å": "N 1.79, O 2.12, O 2.25, Al 2.45, Al 2.49, Al 2.55, O 2.68", "guest's_Bader_charge_e": -0.88, "cell's_moment_μB": 0, "highest_filled_level": {"over_the_film's_valence_edge_eV": 1.47, "share_on_the_guest": 0.4}, "lowest_empty_level": {"over_the_film's_valence_edge_eV": 3.54, "share_on_the_guest": 0.49}, "atoms_within_3.6_Å_of_the_guest_xyz": "N 0.51 1.30 1.12; O -2.06 -0.20 -0.47; O -0.27 -0.32 -2.21; Al 2.21 -1.06 -0.03; Al -0.48 -2.43 0.30; Al 0.76 -1.02 2.21; O -0.46 2.07 -1.64; Al 0.40 2.73 -0.17; Al -2.00 1.18 -1.52; O -0.50 -2.30 2.10; Al -3.06 -0.34 0.95; Al -1.27 -1.79 -2.42; Al 1.30 -1.15 -2.87; O -1.76 -2.68 -1.00; N 2.28 -1.86 1.68; Al 0.57 1.53 -3.02; O 2.06 0.61 -2.73"}}}, "+1": {"mean_from_its_crystal_eV": {"r²SCAN": 5.02, "r²SCAN+rVV10": 4.96, "PBEsol": 4.86}, "mean_from_the_free_atom_eV": {"r²SCAN": -3.06, "r²SCAN+rVV10": -3.6, "PBEsol": -4.6, "HSE06": -2.85, "DD-PBE0": -2.81}, "r²SCAN_lowest_sites": {"cell 1": {"from_its_crystal_eV": 4.86, "charge_correction_in_that_eV": 0.13, "film's_bonds_changed": {"broken": {"Al–N": 2, "Al–O": 4}, "made": {"Al–O": 4}}, "neighbours_Å": "N 1.85, N 2.10, O 2.10, Al 2.49, Al 2.49", "guest's_Bader_charge_e": -0.17, "cell's_moment_μB": 1.0, "guest's_Hirshfeld_moment_μB": 0.66, "highest_filled_level": {"over_the_film's_valence_edge_eV": 1.29, "share_on_the_guest": 0.52}, "lowest_empty_level": {"over_the_film's_valence_edge_eV": 2.77, "share_on_the_guest": 0.57}, "atoms_within_3.6_Å_of_the_guest_xyz": "N 1.71 0.67 0.20; N -1.98 0.68 -0.11; O -1.24 -1.43 -0.91; Al -0.41 -0.50 2.40; Al 0.38 -2.40 -0.54; Al 2.47 -0.56 -0.94; Al -1.36 2.37 0.41; O -0.04 2.58 -0.99; Al -1.99 0.05 -1.95; Al -2.61 -1.00 0.47; Al 2.24 0.28 1.88; O -0.72 1.96 2.06; O 1.89 -0.57 -2.60; N -1.94 -1.53 2.18; O 2.37 -2.26 -0.39; N 1.37 -0.88 2.95; N -0.61 0.06 -3.39; Al 1.17 1.07 -3.23"}, "cell 2": {"from_its_crystal_eV": 5.18, "charge_correction_in_that_eV": 0.18, "film's_bonds_changed": {"broken": {"Al–O": 2}, "made": {"Al–O": 2}}, "neighbours_Å": "O 2.11, O 2.12, N 2.16, O 2.23, Al 2.47", "guest's_Bader_charge_e": 0.28, "cell's_moment_μB": 1.0, "guest's_Hirshfeld_moment_μB": 0.81, "highest_filled_level": {"over_the_film's_valence_edge_eV": 1.53, "share_on_the_guest": 0.66}, "lowest_empty_level": {"over_the_film's_valence_edge_eV": 2.63, "share_on_the_guest": 0.7}, "atoms_within_3.6_Å_of_the_guest_xyz": "O 1.58 1.40 0.11; O 0.14 -1.24 1.71; N 0.39 0.77 -1.98; O -1.99 -0.95 0.34; Al 1.48 -0.79 -1.81; Al -1.12 1.80 -1.70; Al 1.63 -1.97 1.06; Al 0.47 2.50 1.13; Al -1.57 -1.16 2.11; O -0.97 1.96 2.04; N 1.56 -2.45 -0.83; Al 2.01 1.78 -1.64; N -0.86 3.03 -0.34; Al 2.73 0.86 1.36; O 1.50 1.50 2.46; O -2.57 0.79 -1.96; O 3.00 0.26 -1.73; Al -2.57 -2.43 -0.49; Al -2.14 2.69 0.99"}}}, "+2": {"mean_from_its_crystal_eV": {"r²SCAN": 5.22, "r²SCAN+rVV10": 5.13, "PBEsol": 5.07}, "mean_from_the_free_atom_eV": {"r²SCAN": -2.87, "r²SCAN+rVV10": -3.44, "PBEsol": -4.39, "HSE06": -2.94, "DD-PBE0": -3.03}, "r²SCAN_lowest_sites": {"cell 1": {"from_its_crystal_eV": 4.91, "charge_correction_in_that_eV": 0.56, "film's_bonds_changed": {"broken": {"Al–O": 5, "Al–N": 3}, "made": {"Al–N": 1, "Al–O": 4}}, "neighbours_Å": "O 1.92, N 1.98, N 2.11, O 2.15, Al 2.40, Al 2.93", "guest's_Bader_charge_e": 0.69, "cell's_moment_μB": 2.0, "guest's_Hirshfeld_moment_μB": 1.45, "highest_filled_level": {"over_the_film's_valence_edge_eV": 0.85, "share_on_the_guest": 0.58}, "lowest_empty_level": {"over_the_film's_valence_edge_eV": 2.21, "share_on_the_guest": 0.65}, "atoms_within_3.6_Å_of_the_guest_xyz": "O -0.10 -1.84 0.55; N 1.92 0.22 0.41; N -2.10 -0.12 0.00; O -0.53 2.05 -0.38; Al -1.71 1.46 0.84; Al 2.27 -1.22 -0.69; Al 0.83 0.61 -2.74; Al -0.68 -0.83 2.73; O -1.06 1.18 2.52; Al 2.05 -0.16 2.16; Al -2.41 -0.26 -1.80; O 1.59 -1.15 -2.32; N -0.97 -0.44 -3.05; O 2.19 1.52 -1.87; Al 0.42 -3.29 -0.21; Al -2.93 -1.46 0.86; Al 3.39 1.10 -0.52"}, "cell 2": {"from_its_crystal_eV": 5.52, "charge_correction_in_that_eV": 0.78, "film's_bonds_changed": {"broken": {"Al–O": 2}, "made": {"Al–O": 2}}, "neighbours_Å": "N 2.01, O 2.10, O 2.12, O 2.12", "guest's_Bader_charge_e": 0.8, "cell's_moment_μB": 2.0, "guest's_Hirshfeld_moment_μB": 1.48, "highest_filled_level": {"over_the_film's_valence_edge_eV": 0.37, "share_on_the_guest": 0.63}, "lowest_empty_level": {"over_the_film's_valence_edge_eV": 1.68, "share_on_the_guest": 0.68}, "atoms_within_3.6_Å_of_the_guest_xyz": "N 0.44 0.70 -1.83; O 0.28 -1.13 1.74; O -1.83 -0.95 0.44; O 1.62 1.34 0.23; Al 1.64 -0.84 -1.79; Al -1.07 1.87 -1.60; Al 0.57 2.54 1.24; Al 1.76 -1.98 1.17; Al -1.44 -1.16 2.23; O -0.87 1.92 2.10; N 1.66 -2.41 -0.72; Al 2.10 1.77 -1.50; N -0.76 3.06 -0.23; O -2.48 0.80 -1.85; Al 2.84 0.88 1.48; O 1.60 1.54 2.56; Al -2.48 -2.43 -0.39; O 3.09 0.26 -1.64; Al -2.05 2.70 1.09"}}}, "+3": {"mean_from_its_crystal_eV": {"r²SCAN": 5.97, "r²SCAN+rVV10": 5.83, "PBEsol": 5.68}, "mean_from_the_free_atom_eV": {"r²SCAN": -2.12, "r²SCAN+rVV10": -2.74, "PBEsol": -3.78, "HSE06": -2.38, "DD-PBE0": -2.53}, "r²SCAN_lowest_sites": {"cell 1": {"from_its_crystal_eV": 5.72, "charge_correction_in_that_eV": 1.39, "film's_bonds_changed": {"broken": {"Al–O": 5, "Al–N": 3}, "made": {"Al–N": 1, "Al–O": 3}}, "neighbours_Å": "O 1.85, N 1.97, O 1.99, N 2.07, Al 2.94, Al 3.01", "guest's_Bader_charge_e": 1.21, "cell's_moment_μB": 3.0, "guest's_Hirshfeld_moment_μB": 2.01, "highest_filled_level": {"over_the_film's_valence_edge_eV": -0.09, "share_on_the_guest": 0.49}, "lowest_empty_level": {"over_the_film's_valence_edge_eV": 1.26, "share_on_the_guest": 0.58}, "atoms_within_3.6_Å_of_the_guest_xyz": "O -0.05 -1.82 0.31; N 1.91 0.16 0.43; O -0.39 1.91 -0.42; N -2.07 -0.03 0.09; Al -1.74 1.67 0.80; Al 2.34 -1.28 -0.65; O -0.98 1.21 2.44; Al 0.90 0.61 -2.73; Al -2.39 -0.26 -1.74; Al -0.70 -0.68 2.85; O 1.64 -1.16 -2.26; Al 2.08 -0.16 2.20; N -0.93 -0.43 -2.98; O 2.21 1.52 -1.81; Al -2.89 -1.39 0.93; Al 0.47 -3.36 -0.22; Al -1.53 2.63 -1.84; Al 3.40 1.10 -0.47"}, "cell 2": {"from_its_crystal_eV": 6.21, "charge_correction_in_that_eV": 1.62, "film's_bonds_changed": {"broken": {"Al–O": 7, "Al–N": 1}, "made": {"Al–O": 6}}, "neighbours_Å": "O 1.97, O 2.03, N 2.07, O 2.24, O 2.49, O 2.51", "guest's_Bader_charge_e": 1.41, "cell's_moment_μB": 1.0, "guest's_Hirshfeld_moment_μB": 0.75, "highest_filled_level": {"over_the_film's_valence_edge_eV": 0.37, "share_on_the_guest": 0.71}, "lowest_empty_level": {"over_the_film's_valence_edge_eV": 1.88, "share_on_the_guest": 0.57}, "atoms_within_3.6_Å_of_the_guest_xyz": "O -1.79 0.72 0.36; O 1.48 0.07 1.39; N 0.55 -2.00 0.05; O -0.08 2.23 0.21; O -1.52 -0.74 -1.82; O 1.59 1.14 -1.58; Al 0.29 2.23 -1.54; Al 1.35 -1.73 1.76; Al -3.01 -0.35 -0.31; O -0.24 -1.33 2.73; Al 1.82 -2.21 -1.32; Al 1.49 1.49 2.44; Al -1.82 2.57 0.83; N -2.59 -2.04 0.37; Al -1.87 -1.93 2.15; O -0.86 1.85 -2.79; Al -1.84 -2.54 -1.49; O 0.81 -1.94 -2.80; Al -1.11 0.16 -3.37"}}}, "+4": {"mean_from_its_crystal_eV": {"r²SCAN": 7.41, "r²SCAN+rVV10": 7.23, "PBEsol": 6.63}, "mean_from_the_free_atom_eV": {"r²SCAN+rVV10": -1.33, "PBEsol": -2.83, "HSE06": -1.12, "DD-PBE0": -1.24}, "r²SCAN_lowest_sites": {"cell 1": {"from_its_crystal_eV": 7.07, "charge_correction_in_that_eV": 2.45, "film's_bonds_changed": {"broken": {"Al–N": 3, "Al–O": 2}, "made": {"Al–O": 4}}, "neighbours_Å": "N 1.73, O 1.89, O 1.99, N 2.04, Al 2.94, Al 3.08", "guest's_Bader_charge_e": 1.32, "cell's_moment_μB": 0, "highest_filled_level": {"over_the_film's_valence_edge_eV": -0.52, "share_on_the_guest": 0.55}, "lowest_empty_level": {"over_the_film's_valence_edge_eV": 0.78, "share_on_the_guest": 0.47}, "atoms_within_3.6_Å_of_the_guest_xyz": "N 1.56 0.08 0.75; O -0.63 -1.79 0.08; O -0.32 1.91 -0.48; N -2.02 0.20 0.20; Al -1.52 1.88 0.90; Al 2.41 -1.02 -0.57; Al -2.31 -0.14 -1.65; Al 1.02 0.78 -2.64; O -0.73 1.36 2.50; N -0.82 -0.30 -2.85; O 1.79 -0.96 -2.19; Al -0.60 -0.49 2.98; Al -2.70 -1.30 1.00; Al 0.45 -3.13 -0.15; O 2.32 1.65 -1.64; Al 2.22 -0.03 2.44; O 2.24 -2.68 0.03; Al -1.34 2.75 -1.80"}, "cell 2": {"from_its_crystal_eV": 7.74, "charge_correction_in_that_eV": 3.01, "film's_bonds_changed": {"broken": {"Al–O": 7, "Al–N": 1}, "made": {"Al–O": 6}}, "neighbours_Å": "O 1.91, O 1.99, N 2.04, O 2.10, O 2.25, O 2.57", "guest's_Bader_charge_e": 1.78, "cell's_moment_μB": 0, "highest_filled_level": {"over_the_film's_valence_edge_eV": -0.84, "share_on_the_guest": 0.63}, "lowest_empty_level": {"over_the_film's_valence_edge_eV": 0.6, "share_on_the_guest": 0.56}, "atoms_within_3.6_Å_of_the_guest_xyz": "O -1.77 0.64 0.36; O 1.45 0.09 1.35; N 0.51 -1.97 0.04; O 1.28 0.85 -1.44; O -0.16 2.23 0.20; O -1.62 -0.76 -1.85; Al 0.18 2.23 -1.55; Al 1.32 -1.75 1.75; O -0.32 -1.28 2.60; Al -3.06 -0.38 -0.34; Al 1.75 -2.26 -1.36; Al 1.43 1.49 2.45; Al -1.89 2.58 0.84; N -2.66 -2.06 0.35; O -0.93 1.82 -2.80; O 0.71 -1.96 -2.80; Al -1.96 -1.95 2.14; O 3.15 -1.13 -1.17; Al -1.93 -2.57 -1.54; Al 2.94 0.42 -2.01"}}}}, "doubts": ["Some of these results are doubtful; see the notes after them."], "notes_on_the_results": {"doubts": ["At charge −1 in cell 1, the film ends 0.15 eV lower in r²SCAN once the guest is taken out again, and that gain isn't counted.", "At charge 0 in cell 1, the film ends 0.15 eV lower in r²SCAN once the guest is taken out again, and that gain isn't counted.", "At charge 0, the cells' sites rank quite differently in PBEsol than in r²SCAN, so the mean there is probably too high, and its levels unsure."]}, "run_times": ["the guest's starting places, by geometry alone, 2 runs: 5 to 6 s each on 4 vCPUs (AMD EPYC 9755).", "relaxations with a learned potential, and not DFT, 24 runs (113 atoms): 6 to 26 s each on one shared H100.", "relaxations at each charge, in r²SCAN at the searches' cutoff, in our DFT code, 2 runs (113 atoms): 273 to 332 s each on one H100.", "single points in r²SCAN, then r²SCAN+rVV10, then PBEsol, with the search for lower states, in our DFT code, 14 runs (112 to 113 atoms): 37 to 728 s each on 8 vCPUs (AMD EPYC, AMD EPYC 9755).", "single points in HSE06, then DD-PBE0, with the search for lower states, in our DFT code, 2 runs (112 atoms): 12 to 13 s each on one H200.", "relaxations of the film with the guest taken out, in r²SCAN at the searches' cutoff, in our DFT code, 4 runs (112 atoms): 221 to 570 s each on 4 vCPUs (AMD EPYC 9755).", "single points in r²SCAN, with the search for lower states, in our DFT code, 4 runs (112 atoms): 46 to 257 s each on 8 vCPUs (AMD EPYC 9755).", "single points in HSE06, then DD-PBE0, with the search for lower states, in our DFT code, 12 runs (113 atoms): 26 to 50 s each on one H100.", "relaxations at each charge, in r²SCAN at the searches' cutoff, in our DFT code, 7 runs (113 atoms): 281 to 1,819 s each on 4 vCPUs (AMD EPYC 9755).", "the free atom in r²SCAN, in our DFT code (1 atoms): 30 s on 8 vCPUs (AMD EPYC).", "the free atom in r²SCAN+rVV10, in our DFT code (1 atoms): 38 s on 8 vCPUs (AMD EPYC).", "the free atom in PBEsol, in our DFT code (1 atoms): 22 s on 8 vCPUs (AMD EPYC).", "the free atom in HSE06, in our DFT code (1 atoms): 49 s on 8 vCPUs (AMD EPYC).", "the free atom in DD-PBE0, in our DFT code (1 atoms): 94 s on 8 vCPUs (AMD EPYC 9755).", "the guest's own crystal, relaxed in r²SCAN, in our DFT code (2 atoms): 19 s on 8 vCPUs (AMD EPYC).", "the guest's own crystal, relaxed in r²SCAN+rVV10, in our DFT code (2 atoms): 22 s on 8 vCPUs (AMD EPYC).", "the guest's own crystal, relaxed in PBEsol, in our DFT code (2 atoms): 13 s on 8 vCPUs (AMD EPYC)."]}